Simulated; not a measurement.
{"material": "amorphous Zn₅₅Sn₂₇In₁₂Ga₆ oxide", "family": "amorphous oxide semiconductors", "design": {"base": "Zn", "second": "In", "second_percent": 12, "third": "Sn", "third_percent": 27, "fourth": "Ga", "fourth_percent": 6}, "nominal_atomic_percent": {"Ga": 2.54, "In": 5.08, "O": 57.63, "Sn": 11.44, "Zn": 23.31}, "method": "The learned potential PET-MAD-S 1.6 cooled 6 melts of about 100 atoms (starting temperature 3000 to 3800 K) at 67 to 83 K/ps, with its pressure corrected to DFT's, to 45% of their starting temperature, and then to 300 K in a few ps. r²SCAN+rVV10 then relaxed each glass's atoms and volume at 0 K. Springs kept the hot anions from pairing. So fast a quench leaves more disorder than a real glass has, and the composition may really crystallise or unmix. VASP then calculated the cells in r²SCAN+rVV10 at one k-point, without spin. A cell counts as relaxed if no force is over 0.15 eV/Å. A learned potential proposes how the ions follow a strain or a field, and directions in which it slides are pinned. That can leave one cell's modulus a fifth too high. The moduli are Voigt's averages, an upper bound. Neighbours are counted within 1.32 times the cation's usual distance to its three nearest anions, and their means are over the cations. The mean bond length averages each kind of bond's median. The formation energy is from the elements' crystals and molecules, whose runs had their own cutoff and k-meshes, with no correction. The electrons' responses are plain r²SCAN's. ε∞ is from our DFT code, by perturbation theory on a 3×3×3 mesh, with the cells as VASP had relaxed them. The ions' part of κ is VASP's, with Born charges from a finite field at one k-point. The spectrum is VASP's, of independent electrons on a 3×3×3 mesh, with the empty bands raised by HSE06's shift. Tauc's line is fitted where α is 30,000 to 200,000 per cm, and no gap is given where it ends well below the cells' lowest transitions. The index is at 633 nm, from our DFT code's ε∞, with that spectrum's dispersion.", "check_against_measurements": {"summary": "Against measurements on dense films and bulk glasses of oxides and oxynitrides, this method's mean error, and its root-mean-square error in a change, were: density 1% low and 5% (45 cases); Young's modulus 18% low and 21% (29 cases); index 1% high and 3% (34 cases); dielectric constant κ 3% low and 37% (76 cases); Tauc gap 13% low and 23% (31 cases, and 1 with no value). Over amorphous materials of all sorts, they were 1% high and 2% for 50 bond lengths, and 1% high and 13% for 53 coordination numbers. No formation energy or thermal conductivity was compared. Those cases had ε∞ from VASP's finite field at one k-point, so the index and κ with our DFT code's ε∞ haven't been compared with measurements.", "properties": {"density": {"bar": "met", "least_change_taken_as_resolved": "12%"}, "Young's modulus": {"bar": "missed, with an error in a change of 21% (23% among films), against a bar of 11% and 64% for predicting no change", "least_change_taken_as_resolved": "26%"}, "refractive index": {"bar": "missed, with an error in a change of 4.1% among films, against a bar of 3.5% and 19% for predicting no change", "least_change_taken_as_resolved": "7%"}, "dielectric constant κ": {"bar": "missed, with an error in a change of 37% (45% among films), against a bar of 15% and 90% for predicting no change", "least_change_taken_as_resolved": "57%"}, "mean bond length": {"bar": "missed, with an error in a change of 2.7% among films, against a bar of 2% and 22% for predicting no change", "least_change_taken_as_resolved": "4%"}, "mean coordination number": {"bar": "missed, with an error in a change of 13% (15% among films), against a bar of 10% and 69% for predicting no change", "least_change_taken_as_resolved": "17%"}}}, "density_g_per_cm3": {"mean": 6.05, "standard_error": 0.024, "cells": 6}, "youngs_modulus_gpa": {"mean": 104.553, "standard_error": 3.624, "cells": 6}, "refractive_index": {"mean": 2.14, "standard_error": 0.01, "cells": 4}, "static_dielectric_constant": {"mean": 14.86, "standard_error": 0.155, "cells": 4}, "mean_coordination": {"mean": 4.783, "standard_error": 0.039, "cells": 6}, "mean_bond_length_angstrom": {"mean": 2.027, "standard_error": 0.004, "cells": 6}, "formation_energy_ev_per_atom": {"mean": -1.684, "standard_error": 0.004, "cells": 6}, "reuss_lower_bound_on_youngs_modulus_gpa": 97.457, "neighbours": {"Ga": {"O": {"number": 4.375, "median_distance_angstrom": 1.887}}, "In": {"O": {"number": 5.533, "median_distance_angstrom": 2.154}}, "O": {"Ga": {"number": 0.203, "median_distance_angstrom": 1.887}, "In": {"number": 0.483, "median_distance_angstrom": 2.154}, "Sn": {"number": 1.116, "median_distance_angstrom": 2.058}, "Zn": {"number": 1.715, "median_distance_angstrom": 1.989}}, "Sn": {"O": {"number": 5.647, "median_distance_angstrom": 2.058}}, "Zn": {"O": {"number": 4.245, "median_distance_angstrom": 1.989}}}, "notes_on_the_results": {"remarks": ["HSE06's highest filled and lowest empty levels at Γ, which may be a defect's, lie 2.24, 1.98, 2.19, 2.20 eV apart in the cells. It puts the six levels on each side of the gap 1.19 eV further apart, on average, than r²SCAN does.", "No Tauc gap is given, since the fitted line ends below the cells' lowest transitions.", "The cells' own indices are 2.115, 2.158, 2.131, 2.156, and those cells' mean density is 6.045 g/cm³.", "These cells' mean spectrum absorbs at the index's wavelength (α is about 1,000 cm⁻¹), so that figure is the real part."]}, "run_times": ["r²SCAN response to a field in our DFT code, 4 runs (97 to 104 atoms): 28 to 37 s each on one H100."]}